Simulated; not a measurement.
{"formula": "MgPtSb", "space_group": "F-43m", "property": "orbital make-up of the electronic states", "method": {"name": "r²SCAN, with Löwdin's projections of the states", "program": "our DFT code", "known_error": "In our tests on 61 crystals, our DFT code and VASP agreed within 0.05 eV on a centre and 1 point on a share nine times in ten, but another choice of orbitals often changes a share by 10 to 60% of itself, and typically moves a centre by 0.1 eV, or by 0.3 for an early metal's d and 0.7 for a metal's p."}, "notes": ["Our DFT code projects the states on free atoms' orbitals, made orthogonal by Löwdin's method, and our own script averages over energy, so counts and shares are approximate.", "A shell's centre is the mean energy of the middle 80% of its filled states, over all its element's atoms, and its marks are the means around their 10% and 90% points. Its count includes its share of the bonds, so a formally empty shell has one too.", "Energies are from the Fermi level, and states are counted down to −12 eV, or −17 for Sb 5s and Sb 5p. A shell may have gaps between its marks, so its centre is a mean and needn't be a level. Weight in a distant band can pull a mark far out, and the centre too.", "Densities of states are of both spins, and are converged to about 5%, except beside narrow peaks and in dips. Those at the Fermi level are averaged over about 0.1 eV, so beside a steep edge they take in its tail.", "The rest of the states lies in shells that aren't named, such as most elements' outer s, or in no orbital, as between the atoms. Most metals' empty p shells aren't projected on, so their neighbours' counts and shares take in part of that weight.", "These states are calculated without spin–orbit coupling, which would split Pt 5d and Sb 5p."], "values": {"filled_shells": {"Pt 5d": {"electrons_per_atom": 9.3, "centre_eV": -3.56, "lower_mark_eV": -5.0, "upper_mark_eV": -1.8}, "Sb 5s": {"electrons_per_atom": 1.7, "centre_eV": -9.8, "lower_mark_eV": -11.0, "upper_mark_eV": -3.5}, "Sb 5p": {"electrons_per_atom": 3.9, "centre_eV": -3.55, "lower_mark_eV": -6.0, "upper_mark_eV": -0.6}}, "states_at_the_fermi_level_per_eV_per_atom": 0.4, "mean_states_per_eV_per_atom_in_ranges_from_the_fermi_level": {"−1.5 to 0 eV": 0.49, "−0.3 to 0 eV": 0.43, "0 to 0.3 eV": 0.36, "0 to 1.5 eV": 0.2}, "shares_at_the_fermi_level_percent": {"Sb 5p": 54, "Pt 5d": 24, "Sb 5s": 4, "the rest": 19}, "states_at_the_fermi_level_per_eV_per_atom_of_its_element": {"Pt 5d": 0.29, "Sb 5s": 0.043, "Sb 5p": 0.65}}, "structure": {"cell": {"a": 6.293}, "sites": [["Mg", "4a", 0, 0, 0], ["Pt", "4c", 0.25, 0.25, 0.25], ["Sb", "4b", 0.5, 0.5, 0.5]], "relaxed_in": "r²SCAN", "starting_structure": "a calculated one from the Materials Project"}, "ground_state": {"method": "r²SCAN", "program": "our DFT code", "energy_above_hull_meV_per_atom": 0, "magnetic_order": "none"}, "notes_on_the_results": {"notes": ["Within 1.5 eV of the Fermi level the density of states, per eV and atom and averaged over about 0.1 eV, is highest (0.57) at −1.25 eV. Within 1.5 eV of the Fermi level it is lowest (0.079) at the upper end of that range."]}, "run_times": {"this_property": ["Our DFT code, r²SCAN single point with density of states (3 atoms, 10×10×10 k-mesh, 18×18×18 k-mesh for the density of states): 16 s on 4 vCPUs (Intel Xeon)."]}}